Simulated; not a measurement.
{"formula": "Hf2InP", "space_group": "R-3m", "property": "electric field gradients and quadrupole couplings", "method": {"name": "r²SCAN", "program": "dft", "known_error": "In our tests on 74 crystals, 83 quadrupole couplings of various elements lay typically 10% from the measured ones, and within 25% four times in five, though small ones can be far off."}, "notes": ["The gradients are for atoms at rest. Vzz is the tensor's principal value of largest size. A coupling is the size of eQVzz/h, for the isotope's tabulated quadrupole moment Q (Stone, IAEA, INDC(NDS)-0833, 2021).", "Spin–orbit coupling is left out, which can move the gradients at and beside Hf and In. In our tests it moved some heavy elements' by next to nothing, and Bi's in Bi₂Se₃ by over half."], "caution": "Some of these results are doubtful; see the notes after them.", "structure": {"cell": {"a": 3.542, "c": 22.724}, "sites": [["Hf", "6c", 0, 0, 0.2311], ["In", "3a", 0, 0, 0], ["P", "3b", 0, 0, 0.5]], "relaxed_in": "r²SCAN", "starting_structure": "a calculated one from the Alexandria database"}, "values": {"sites": {"Hf": {"Vzz_1e21_V_per_m2": 3.38, "asymmetry": 0.0, "isotope": "177Hf", "quadrupole_coupling_size_MHz": 276, "highest_NQR_line_MHz": 59.1}, "In": {"Vzz_1e21_V_per_m2": -23.9, "asymmetry": 0.0, "Vzz_axis": "along c", "isotope": "115In", "quadrupole_coupling_size_MHz": 446, "highest_NQR_line_MHz": 74.3}, "P": {"Vzz_1e21_V_per_m2": 0.65, "asymmetry": 0.0}}}, "ground_state": {"method": "r²SCAN", "program": "dft", "energy_above_hull_meV_per_atom": 74, "magnetic_order": "none"}, "notes_on_the_results": {"notes": ["By Löwdin's projections, In's p orbital along the axis of Vzz holds 1.03 electrons, and the two across it 0.65 each on average. These counts move charge from anions to cations, so they compare only between sites with like neighbours, and to about 0.03 electron. In our tests such counts followed large changes of a gradient, but not always those of about 10%.", "At Hf and P, a coarser mesh of k-points may change the gradient by up to a quarter, or by 0.04 × 10²¹ V/m² where it is small."]}, "run_times": {"this_property": ["r²SCAN single point with electric field gradients, 2 runs (4 atoms): 7 s (6,125 k-points) and 23 s (16,000 k-points) on 16 vCPUs (AMD EPYC).", "r²SCAN single point (4 atoms, 2,700 k-points): 52 s on 4 vCPUs (Intel Xeon).", "Together these used 11 vCPU-minutes."]}}